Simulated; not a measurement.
{"formula": "CaCd4", "space_group": "Immm", "property": "plasma frequency and Fermi velocity", "method": {"name": "r²SCAN", "program": "The DFT code and BoltzTraP2 26.3.1", "known_error": "In our tests on 28 metals, its plasma frequencies missed the measured ones by 13% in the median and were mostly too high, most of all in the magnets Fe and FeSn, at 1.7 and 2.6 times the measured."}, "notes": ["BoltzTraP2 interpolated the bands from 2186 irreducible k-points. The sums over the Fermi surface are at 300 K, without spin–orbit coupling. The plasma frequency is Drude's, unscreened. All electrons are taken to have one mean free path λ, which isn't calculated. Correlations that make electrons heavier are left out."], "caution": "The crystal's structure or ground state is in some doubt; see the notes after the results.", "structure": {"cell": {"a": 3.687, "b": 4.811, "c": 13.595}, "sites": [["Ca", "2a", 0, 0, 0], ["Cd", "4i", 0, 0, 0.3961], ["Cd", "4j", 0.5, 0, 0.2208]], "relaxed_in": "r²SCAN", "starting_structure": "a calculated one from the Alexandria database"}, "values": {"plasma_frequency_eV": 5.77, "rms_fermi_velocity_1e5_m_per_s": 9.25, "resistivity_times_mean_free_path_1e-16_ohm_m2": 14.3, "lowest_plasma_frequency_eV": 4.75, "highest_plasma_frequency_eV": 6.23, "resistivity_times_mean_free_path_along_best_axis_1e-16_ohm_m2": 11.7, "resistivity_times_mean_free_path_along_worst_axis_1e-16_ohm_m2": 20.1}, "ground_state": {"method": "r²SCAN", "program": "dft", "energy_above_hull_meV_per_atom": 20, "magnetic_order": "none"}, "notes_on_the_results": {"notes": ["The plasma frequency is 6.23 eV along b, 6.20 along a and 4.75 along c, with a root mean square of 5.77. On their own k-mesh, these sums have 0.36 states per eV and atom at the Fermi level.", "The resistivity times λ is 11.7 × 10⁻¹⁶ Ω m² along b, 13.5 along a and 20.1 along c, with a harmonic mean of 14.3.", "The remaining notes are on the crystal's structure and ground state.", "Another structure of this formula, one built by analogy with a form of EuIn₄, in space group C2/m, lies 18 meV per atom below the crystal."]}, "run_times": {"this_property": ["r²SCAN single point with band energies, 5 runs (5 atoms, 384 k-points): from 26 s to 52 s (both of those: bands at 320 k-points) on 4 vCPUs (Intel Xeon), summing to 3.1 min.", "r²SCAN single point with band energies, 2 runs (5 atoms, 384 k-points): 8 s (bands at 792 k-points) and 23 s (bands at 2,186 k-points) on 16 vCPUs (Intel Xeon).", "BoltzTraP2, band interpolation and Boltzmann transport, 4 runs (5 atoms, 5 bands): from 9 s (792 irreducible k-points) to 27 s (2,186 irreducible k-points) on 4 vCPUs (AMD EPYC), summing to 79 s.", "Together these used 26 vCPU-minutes."]}}